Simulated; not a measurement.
{"formula": "AuScTe2", "space_group": "P-42_1m", "property": "large polarons", "method": {"name": "r²SCAN+rVV10, by Fröhlich's model and Feynman's solution of it, from the band masses, the Born charges and the vibrations at Γ, with the response to a field in r²SCAN", "program": "dft", "known_error": "In our tests on six simple semiconductors and halides, the electrons' coupling lay within 20% of the value that follows from measurements in five (listed by Devreese, arXiv:cond-mat/0004497) and was half of it in CuCl (whose measured phonon we took from memory), and holes, edges of d or f bands and compounds of Pb, Bi or Po weren't tested."}, "notes": ["Spin–orbit coupling is left out. Where an edge is made of the levels of Au or Te, other than s levels, it can change that carrier's mass severalfold, and the other values change with the mass.", "Masses are in electron masses, at the polar phonons' energy from each band edge, and α is the Fröhlich coupling. The model leaves out short-range forces, which can trap a carrier whatever its α.", "Here k is in the reciprocal vectors of the cell that is given.", "The remaining notes are on the crystal's structure and ground state.", "The ground state's two gaps alone don't show whether spin–orbit coupling has inverted the bands.", "Without spin–orbit coupling, a narrow gap in r²SCAN+rVV10 of a compound of Sb, Te, Hg or Tl can be too wide as well as too narrow.", "With spin–orbit coupling a gap in r²SCAN+rVV10 is usually too narrow, unless the bands are inverted, so it needn't be nearer the real one than the gap without."], "caution": "Some of these results are doubtful; see the notes after them.", "values": {"electron_frohlich_coupling": 0.342, "electron_polaron_binding_meV": 7.7, "electron_polaron_mass_m_e": 0.42, "hole_frohlich_coupling": 0.283, "hole_polaron_binding_meV": 6.2, "hole_polaron_mass_m_e": 0.31, "mean_longitudinal_polar_phonon_meV": 22}, "structure": {"cell": {"a": 6.575, "c": 4.742}, "sites": [["Au", "2a", 0, 0, 0], ["Sc", "2c", 0, 0.5, 0.1677], ["Te", "4e", 0.1998, 0.6998, 0.6944]], "relaxed_in": "r²SCAN+rVV10", "starting_structure": "a calculated one from the Alexandria database"}, "ground_state": {"method": "r²SCAN+rVV10", "program": "dft", "energy_above_hull_meV_per_atom": 61, "magnetic_order": "none"}, "notes_on_the_results": {"notes": ["ε∞ is 16.38 and ε₀ is 24.4, and 1/ε∞ − 1/ε₀, as a mean over directions, is 0.0200. The longitudinal polar modes that screen most lie between 15 and 29 meV.", "Electrons, at a point near k = (0, 0, 0.04): the conductivity mass is 0.39, and α uses ⟨√m⟩² = 0.45. Summed over the polar modes, α is 0.34, and with a mean phonon of 23 meV the length √(ħ/2mω) is 19.4 Å. The polaron is bound by 7.7 meV, and its mass is 0.42. With the band's anisotropy, the coupling is taken to add to the polaron's mass as α = 0.42 would in a round band. By direction and band, the masses run from about 0.27 to 1.6 or more, so one mass stands for them only roughly.", "Holes, at Γ: the conductivity mass is 0.30, and α uses ⟨√m⟩² = 0.30, over 2 bands. Summed over the polar modes, α is 0.28, and with a mean phonon of 22 meV the length √(ħ/2mω) is 23.9 Å. The polaron is bound by 6.2 meV, and its mass is 0.31. By direction and band, the masses run from about 0.11 to 1.3 or more, so one mass stands for them only roughly.", "With so narrow a calculated gap, ε∞ and a light band's mass can be far off, and the polarons' values with them.", "Spin–orbit coupling may invert the bands, and these values, which leave it out, could then be far off."]}, "run_times": {"this_property": ["r²SCAN+rVV10 finite-difference Γ-point phonons with their ground state (8 atoms, 180 k-points): 85 s on 16 vCPUs (Intel Xeon).", "r²SCAN DFPT permittivity and Born charges with their ground state (8 atoms, 180 k-points, further k-points of its own for the field's response): 48 s on 16 vCPUs (AMD EPYC).", "r²SCAN+rVV10 single point with band energies, 3 runs (8 atoms, 175 k-points): from 14 s (bands at 3 k-points) to 32 s (bands at 49 k-points) on 4 vCPUs (Intel Xeon), summing to 78 s.", "Together these used 41 vCPU-minutes."]}}